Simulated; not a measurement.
{"formula": "LaSe", "space_group": "Fm-3m", "property": "electron–phonon coupling and superconductivity", "method": {"name": "Harmonic phonons and their coupling to the electrons by linear response in r²SCAN, without spin–orbit coupling, and then the isotropic Eliashberg equations, with an assumed μ* of 0.13, the conventional value (arXiv:cond-mat/9604124), which we take at the phonons' root mean square energy", "program": "dft", "known_error": "In our tests on 39 superconductors it gave 0.3 to 5.5 times the measured transition temperature, and typically 1.3 times, on 20 its λ was typically 1.5 times the value inferred from experiment, and a few metals that hardly superconduct, or don't, got transitions of up to 12 K."}, "notes": ["The mesh of phonons stands for a supercell 13 Å wide. The electrons' smearing of 0.4 eV, with which the phonons were calculated, can hide a weak charge-density wave. For the sums over the Fermi surface, the phonons and their coupling were interpolated onto a much denser mesh.", "Our own script gets the gap at 0 K, which is Δ and not 2Δ, from the isotropic transition by Mitrović's fit, the coherence length from that gap, and the penetration depth from λ and the plasma energy, as means over directions for a crystal without defects."], "caution": "Some of these results are doubtful; see the notes after them.", "structure": {"cell": {"a": 6.08}, "sites": [["La", "4a", 0, 0, 0], ["Se", "4b", 0.5, 0.5, 0.5]], "relaxed_in": "r²SCAN+rVV10", "starting_structure": "a measured one from the Crystallography Open Database"}, "values": {"electron_phonon_coupling_lambda": 0.46, "lambda_by_the_element_that_moves": {"La": 0.32, "Se": 0.14}, "three_lowest_branches_share_of_lambda_percent": 81, "most_strongly_coupled_share_of_the_zone_that_gives_half_of_lambda_percent": 40, "superconducting_temperature_K": 0.52, "superconducting_temperature_at_other_mu_star_K": {"0.10": 1.0, "0.16": 0.23}, "superconducting_temperature_anisotropic_K": 0.6, "superconducting_temperature_by_mcmillans_formula_K": 0.59, "superconducting_temperature_by_allen_and_dynes_formula_K": 0.6, "superconducting_gap_meV": 0.08, "london_penetration_depth_nm": 44, "coherence_length_nm": 1200, "sommerfeld_coefficient_with_phonon_enhancement_mJ_per_K2_per_mol_of_formula_units": 4.7, "states_of_both_spins_at_fermi_level_per_eV_per_atom": 0.69, "plasma_energy_eV": 5.5, "root_mean_square_fermi_speed_1e6_m_per_s": 0.69, "coupling_weighted_logarithmic_mean_phonon_energy_meV": 11, "coupling_weighted_root_mean_square_phonon_energy_meV": 13, "lambda_times_mean_square_phonon_energy_meV2": 74, "phonon_energy_below_which_half_of_lambda_lies_meV": 11, "highest_phonon_energy_meV": 22}, "measured": ["Measured: Sommerfeld coefficient 2.2 mJ/(K²·mol of atoms) (NaCl type, separated from specific heat at medium temperatures).", "Measured: electron–phonon coupling constant 0.42 (by McMillan's formula, quoted in Table S2 with specific-heat data).", "Measured: superconducting temperature 1.02 K (NaCl type)."], "ground_state": {"method": "r²SCAN+rVV10", "program": "dft", "energy_above_hull_meV_per_atom": 0, "magnetic_order": "none"}, "notes_on_the_results": {"notes": ["The values aren't for the structure given, but for the one to which it relaxes again in r²SCAN without dispersion forces, where its volume is 1.3% larger.", "The density of states is averaged over much less than 0.1 eV, and a mean over that range differs from it.", "The anisotropic transition temperature is from equations that let the gap vary over the Fermi surface, and follow the density of states away from the Fermi level. At a quarter of that temperature, the middle 90% of the states at the Fermi level have gaps of 0.060 to 0.109 meV, a spread of 56% of their mean. With a transition under 1 K, that spread is unsure, and isn't among the values.", "With an eighth of the points on the mesh for the Fermi surface, λ comes out within 1%, and the transition within 0.1 K. The density of states on the mesh for the Fermi surface is 6% below the converged one, so λ is probably about as much too low. The figure that is given for the states at the Fermi level is the converged one, and not the mesh's. There were 2 runs, in which the phonons' mesh, the k-points and the Fermi surface's mesh stood for supercells of the following widths. At 13, 39 and 95 Å, the Fermi surface wasn't well resolved, and λ was 0.45. The run at 13, 39 and 130 Å gave this result. The phonons' own mesh wasn't refined. The phonons were calculated directly at none of the wavevectors that would double the primitive cell, so an instability there could be missed."]}, "run_times": {"this_property": ["r²SCAN single point (2 atoms, 6×6×6 k-mesh): 4 s on 4 vCPUs (AMD EPYC).", "r²SCAN relaxation, 2 runs (2 atoms): 6 s (16×16×16 k-mesh, 2 steps) and 7 s (12×12×12 k-mesh, 4 steps) on 4 vCPUs (AMD EPYC).", "r²SCAN DFPT electron–phonon coupling with its ground state, Boltzmann resistivity and Eliashberg equations, 2 runs (2 atoms, 9×9×9 k-mesh, 3×3×3 q-mesh): 3.8 min (22×22×22 fine k- and q-mesh) and 5.7 min (30×30×30 fine k- and q-mesh) on 16 vCPUs (AMD EPYC).", "Together these used 2.6 vCPU-hours."]}}